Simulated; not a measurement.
{"formula": "Ta2CSe2", "space_group": "R-3m", "property": "Bader charges", "method": {"name": "r²SCAN+rVV10, with Bader's analysis of the density", "program": "our DFT code", "known_error": "In our tests on over 100 crystals, our DFT code's and VASP's mean charges of an element differed by 0.01 e in the median, and by about 0.3 e at most, in perchlorates, where our DFT code's match a calculation with all the electrons."}, "notes": ["A Bader charge is not an oxidation state: in a salt it's usually smaller, and in an alloy it also counts how the atoms share the space.", "Our own script averages the atoms' charges, and gives any maximum of the density on a bond between two like atoms of a non-metal or metalloid to those atoms.", "Electrons between the atoms, as in an electride, count as an atom's unless the density has a maximum there.", "The values leave out spin–orbit coupling."], "structure": {"cell": {"a": 3.322, "c": 27.351}, "sites": [["Ta", "6c", 0, 0, 0.3753], ["C", "3a", 0, 0, 0], ["Se", "6c", 0, 0, 0.2266]], "relaxed_in": "r²SCAN+rVV10", "starting_structure": "a calculated one from the Alexandria database"}, "values": {"mean_charges_e": {"Ta": 1.79, "C": -2.04, "Se": -0.77}, "mean_basin_volumes_Å3": {"Ta": 11.9, "C": 12.0, "Se": 25.6}}, "ground_state": {"method": "r²SCAN+rVV10", "program": "our DFT code", "energy_above_hull_meV_per_atom": 0, "magnetic_order": "none"}, "notes_on_the_results": {"notes": ["The remaining notes are on the crystal's structure and ground state.", "An estimate puts this formula's other structure higher. It rests on a stored DFT result in VASP's r²SCAN+rVV10, shifted by a fit to the scale of our DFT code's r²SCAN+rVV10. Only the shift depends on a structure that a learned potential relaxed."]}, "run_times": {"this_property": ["Our DFT code, r²SCAN+rVV10 single point with Bader charges (5 atoms, 1,323 k-points): 19 s on 4 vCPUs (AMD EPYC)."]}}